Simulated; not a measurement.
{"formula": "MgCuAgGa", "space_group": "F-43m", "property": "optical response and colour of a metal", "method": {"name": "r²SCAN", "program": "dft", "known_error": "In our tests on 21 metals, its reflectance near 633 nm missed the measured one by 4 percentage points in the median, but by 19 to 28 in copper, TiN and AuAl₂, and in an earlier test by 38 in VN."}, "notes": ["The spectrum is that of independent particles, without local fields or spin–orbit coupling. The free electrons' damping isn't calculated, but taken as 0.1 eV. The transitions between bands are smeared by 0.1 eV, and their lifetimes, which would smooth peaks and dips, are left out.", "A reflectance is a flat surface's at normal incidence, and the colour is that of its mirror reflection in daylight. They and ε are means over polarisations. The film is free-standing and has that mean ε, and the sunlight is AM1.5G. The sphere is far smaller than the wavelength, and a value for a range is a mean over photon energy.", "r²SCAN puts the filled d bands of Cu and Ag too high, so any transitions from them begin too low, in a true metal by some tenths of an eV.", "The lowest plasmon is taken as the first energy at which ε₁ rises through zero with an ε₂ under 2, or under 5 if that zero is sharp. The strongest peak of energy loss can lie far higher. Over 8 eV ε₁ often grazes zero, so the plasmon can be many eV wide, and another zero could have counted. Its energy hasn't been tested against measurement."], "values": {"unscreened_plasma_energy_of_free_electrons_eV": 7.85, "lowest_plasmon_eV": 12.54, "interband_onset_eV": null, "reflectance_percent": {"450 nm": 65, "550 nm": 61, "633 nm": 52, "650 nm": 49}, "permittivity_at_633_nm": {"ε1": 8.7, "ε2": 23}, "interband_ε2": {"0.5 eV": 31, "0.75 eV": 9.5, "1 eV": 2.7, "1.25 eV": 1.4, "1.5 eV": 2.5, "2 eV": 24, "3 eV": 18, "5 eV": 3.7}, "colour_CIELAB": {"L*": 82, "a*": -4, "b*": -5, "C*": 6}, "sunlight_absorbed_by_an_opaque_piece_percent": 30, "daylight_through_a_10_nm_film_percent": 15, "absorption_of_a_small_sphere_in_water_um2_per_um3": {"400 to 700 nm": 10, "700 to 1350 nm": 8.0}, "mean_interband_ε2_from_800_to_2500_nm": 7.3}, "structure": {"cell": {"a": 6.272}, "sites": [["Mg", "4a", 0, 0, 0], ["Cu", "4c", 0.25, 0.25, 0.25], ["Ag", "4d", 0.75, 0.75, 0.75], ["Ga", "4b", 0.5, 0.5, 0.5]], "relaxed_in": "r²SCAN", "starting_structure": "a calculated one from the Open Quantum Materials Database"}, "ground_state": {"method": "r²SCAN", "program": "dft", "energy_above_hull_meV_per_atom": 89, "magnetic_order": "none"}, "notes_on_the_results": {"notes": ["The mean ε₁ first rises through zero at 1.61 eV, but with an ε₂ of 5.7 that is too damped to count as a plasmon. The lowest zero that is sharp, or has little loss, is the plasmon at 12.54 eV.", "Up to 8 eV, the mean ε₂ of the transitions between bands has a local peak of 29 at 2.2 eV. It is already over 1 at 0.3 eV, the lowest energy that is looked at, so no onset is given. A clear window, in which it stays under 1 just above the plasmon, is looked for only where the plasmon lies under 5 eV.", "Between 0.5 and 5 eV, a small sphere of it in water absorbs with its most prominent peak at 1.56 eV, where its cross-section for each volume is 35 μm² per μm³ and ε is −3.5 + 4.8i. By 5 eV that cross-section has risen further, to 138. The sphere's plasmon needs ε₁ near −3.5 and a small ε₂."]}, "run_times": {"this_property": ["r²SCAN single point with independent-particle optics (4 atoms, 1,024 k-points, 51 bands, k·p interpolation between the k-points): 25 s on 4 vCPUs (AMD EPYC)."]}}